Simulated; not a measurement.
{"material": "amorphous SiO₂/largely crystalline HfO₂ with an oxide layer of 75% Ga and 25% Nd", "family": "dipole layers between amorphous silica and largely crystalline hafnia", "design": {"dopant": "Ga", "codopant": "Nd", "share": 25}, "added_cations_1e14_per_cm2": {"Ga": 5.44, "Nd": 1.81}, "method": "Learned potentials made this structure. NEP89 quenched the two films, and PET-MAD relaxed them, and then, with every mass set to 25 u, melted the middle of the stack at 5000 K, held it at 3200 K for 4.5 ps, cooled it to 1400 K in 9 ps and then to 100 K, and relaxed it. r²SCAN in our DFT code at 500 eV (PAW, Γ point, dipole correction) then relaxed it for up to 12 steps, towards 0.12 eV/Å. Atoms tagged 0 stayed where the potentials put them, and those tagged 2 moved as one body. The undoped stacks' and crystalline oxides' values were calculated beforehand in our DFT code, with the same PAW files. A threshold shift is the vacuum step of a blank, which is the same stack with a layer of HfO₂, less this stack's. The learned potential is poor for open 4f shells, so it melted La in place of Nd, and only the DFT relaxation tells the two apart. There Nd is trivalent, with its 4f electrons held in the core, so their levels are left out of the gap.", "check_against_measurements": "This method missed its check: for six elements, differences between mean shifts were 0.32 V off, where 0.25 was allowed and predicting no change gives 0.44. That supports a large change's direction, and not its size. The other quantities are unchecked. No measured shift was compared for Ga. No measured shift was compared for Nd.", "limits": "There is no silicon channel, gate metal or fixed charge, and the layer was put at the interface by hand. The potentials have no explicit long-range electrostatics. PET-MAD's energies favour large dipoles more than r²SCAN's do, so it probably exaggerates differences between layers. The slab's free faces can set its gap. The melt's height is fixed by an assumed volume for each oxide, which the added thickness mostly repeats.", "note": "This is one small glass. Its step scatters from glass to glass by 0.6 to 1.2 V, depending on the layer, so only the mean of many is a prediction. A state's shares are as our DFT code divides it among the atoms, and another division would give other shares.", "caution": "Some of these results are doubtful; see the notes after them.", "zero_of_the_shifts": "The blank only adds HfO₂ to HfO₂, which should shift nothing, yet its vacuum step lies 0.26 ± 0.05 V from that of the stack with no layer, for an unknown cause. So the zero of these shifts is unsure by about that much, and those from the blank were mostly more negative than the measured ones. This layer's mean shift is negative from the blank and positive from the stack with no layer, so the calculation doesn't show which way it moves a threshold.", "threshold_shift_of_all_cells_V": {"mean": -0.177, "standard_error": 0.075, "cells": 128, "mean_from_the_stack_with_no_layer": 0.088}, "r2SCAN": {"vacuum_step_hafnia_less_silica_eV": -1.688, "slab_gap_eV": 3.918, "highest_filled_state_shares": {"O": 0.95, "Si": 0.0, "Hf": 0.01, "Ga": 0.03, "Nd": 0.01}, "lowest_empty_state_shares": {"O": 0.53, "Si": 0.01, "Hf": 0.05, "Ga": 0.37, "Nd": 0.03}, "threshold_shift_V": 0.028, "largest_force_left_eV_per_angstrom": 0.1, "dopants": {"Ga": {"effective_coordination_number": 3.95, "oxygen_bond_angstrom": 1.853, "share_of_its_oxygens_on_Si": 0.12, "share_of_its_oxygens_on_Hf": 0.56}, "Nd": {"effective_coordination_number": 4.49, "oxygen_bond_angstrom": 2.384, "share_of_its_oxygens_on_Si": 0.4, "share_of_its_oxygens_on_Hf": 0.3}}, "Si_O_Si_bridges": 47, "oxygens_on_one_Si": 3, "O_O_bonds": 0}, "structure_from_the_learned_potentials": {"cell_angstrom": [10.5, 10.5, 29.0], "elements": "O O O O O O Si O O O O Si O Si O O O O O O Si Si O O O Si O O Si Si O O Si O O O Si Si O O O Si O Si O Si O O O O O Si Si Si O O Si Si O Si O Si O Si O O O Si O O O Si O Hf Hf O O Hf O Hf Hf O O Hf O O Hf O O O O O Hf Hf Hf O O O O O O Hf O Hf O O O Hf O Hf O Hf Hf Hf O O Hf O O O O O O Hf O O O O O O O O Hf O O O Hf Hf O O Hf Hf O O O O Ga O Ga O Ga O O Ga Ga Ga O Nd O Nd O O O O", "tags": "01110010100100101010101110010100001011001011010001100111001001001101110112221122112222222111111122212222122211122111112121111222112112212122211111111111111111111111", "positions_angstrom": [[5.513, 0.102, 5.652], [9.599, 0.657, 9.909], [10.463, 6.67, 12.257], [6.007, 6.992, 10.602], [1.048, 9.253, 6.415], [4.401, 6.578, 8.54], [4.349, 3.304, 9.712], [0.268, 1.223, 5.61], [5.354, 0.784, 12.723], [9.171, 1.807, 7.596], [7.974, 6.078, 5.482], [4.08, 1.557, 13.359], [6.774, 4.021, 6.461], [9.333, 6.546, 8.224], [7.895, 0.845, 11.993], [2.059, 8.61, 8.729], [9.245, 8.975, 11.359], [5.366, 3.629, 8.542], [9.34, 6.734, 9.849], [2.837, 3.448, 9.102], [5.079, 7.71, 9.487], [8.251, 4.642, 6.261], [4.566, 4.532, 10.78], [7.948, 6.874, 12.222], [0.299, 2.19, 17.857], [6.03, 10.327, 8.666], [4.247, 4.987, 6.498], [6.444, 0.23, 10.16], [10.263, 1.562, 8.749], [2.479, 8.6, 10.29], [8.074, 7.434, 7.669], [4.642, 2.486, 6.243], [9.298, 1.867, 5.976], [9.106, 3.44, 5.539], [0.023, 0.593, 12.329], [2.879, 0.58, 6.15], [6.28, 1.301, 11.424], [1.482, 6.045, 11.988], [4.71, 0.629, 8.125], [7.489, 8.835, 5.555], [2.656, 0.867, 13.037], [4.408, 0.924, 6.535], [2.113, 7.25, 11.085], [1.568, 0.74, 11.84], [7.22, 0.104, 7.612], [5.353, 3.969, 12.056], [5.75, 8.758, 8.428], [9.016, 5.047, 7.65], [2.831, 7.26, 6.594], [1.78, 2.14, 11.083], [1.885, 9.932, 10.963], [1.318, 0.357, 6.531], [1.547, 7.996, 7.321], [1.532, 3.41, 10.114], [8.216, 6.016, 15.098], [1.342, 4.757, 10.97], [7.268, 7.373, 6.236], [4.265, 6.544, 6.918], [4.086, 1.72, 14.953], [5.257, 3.793, 6.93], [1.049, 0.831, 8.068], [6.325, 6.809, 12.182], [5.643, 7.14, 6.276], [7.098, 10.354, 6.0], [4.836, 2.035, 10.598], [4.084, 8.662, 10.333], [0.276, 7.023, 7.604], [9.238, 0.12, 11.405], [5.912, 5.305, 12.806], [0.203, 3.036, 9.285], [8.124, 0.929, 5.338], [9.262, 7.337, 11.368], [2.331, 1.941, 19.382], [0.429, 1.862, 23.231], [0.429, 7.117, 23.229], [5.682, 3.015, 23.653], [0.561, 9.983, 18.123], [5.708, 3.428, 18.312], [9.183, 8.266, 23.654], [9.18, 9.702, 22.125], [0.46, 0.865, 19.531], [9.178, 9.988, 19.978], [2.174, 8.264, 23.655], [7.429, 7.118, 23.234], [7.428, 0.612, 21.645], [3.928, 0.612, 21.642], [2.179, 4.451, 22.132], [5.68, 8.266, 23.662], [9.18, 5.824, 23.603], [5.618, 4.713, 19.935], [7.33, 5.026, 17.944], [5.524, 7.204, 19.588], [5.363, 8.422, 17.892], [2.118, 8.633, 18.533], [7.497, 0.87, 19.456], [9.073, 4.778, 19.951], [7.432, 3.339, 21.838], [3.929, 5.864, 21.647], [0.432, 5.855, 21.65], [8.072, 10.393, 17.692], [0.431, 3.329, 21.84], [3.928, 7.114, 23.234], [5.676, 0.574, 23.599], [2.178, 9.699, 22.124], [4.603, 1.79, 17.623], [0.429, 8.579, 21.831], [2.182, 5.822, 23.604], [5.681, 4.455, 22.128], [5.661, 7.089, 16.089], [4.086, 0.751, 19.474], [9.173, 7.284, 19.79], [5.679, 9.703, 22.13], [9.183, 4.453, 22.131], [7.391, 6.311, 19.562], [7.424, 7.8, 18.022], [7.422, 2.425, 18.036], [2.023, 3.518, 18.174], [5.829, 9.96, 19.663], [2.177, 3.011, 23.66], [5.922, 4.074, 15.821], [3.93, 3.337, 21.843], [7.655, 9.09, 14.613], [2.182, 4.671, 19.95], [3.843, 5.986, 19.504], [0.487, 7.465, 18.043], [9.178, 0.572, 23.598], [3.93, 8.586, 21.845], [0.428, 0.605, 21.646], [3.837, 4.499, 17.895], [9.231, 2.031, 19.76], [7.428, 5.865, 21.65], [0.404, 4.724, 18.121], [9.299, 8.743, 18.276], [9.18, 3.014, 23.658], [5.677, 5.824, 23.602], [5.694, 2.037, 19.842], [7.43, 1.868, 23.227], [0.386, 6.123, 19.577], [7.428, 8.586, 21.843], [2.178, 0.57, 23.596], [3.928, 1.864, 23.228], [9.131, 3.527, 18.299], [2.193, 9.995, 20.071], [2.174, 7.212, 19.965], [2.273, 5.625, 13.336], [9.233, 3.607, 16.197], [8.411, 10.486, 15.812], [5.545, 7.842, 13.126], [5.227, 0.916, 16.107], [5.226, 9.576, 16.045], [5.919, 8.453, 14.768], [3.63, 7.289, 17.875], [9.63, 1.228, 15.081], [6.812, 5.654, 16.224], [0.175, 2.422, 15.977], [8.736, 7.696, 15.146], [4.231, 3.219, 13.031], [3.524, 4.536, 15.003], [6.93, 1.199, 15.452], [7.817, 2.981, 14.497], [1.826, 3.318, 16.035], [9.61, 8.859, 16.166], [3.778, 9.791, 18.106], [6.641, 2.949, 11.975]]}, "structure_after_r2SCAN": {"cell_angstrom": [10.5, 10.5, 29.0], "elements": "O O O O O O Si O O O O Si O Si O O O O O O Si Si O O O Si O O Si Si O O Si O O O Si Si O O O Si O Si O Si O O O O O Si Si Si O O Si Si O Si O Si O Si O O O Si O O O Si O Hf Hf O O Hf O Hf Hf O O Hf O O Hf O O O O O Hf Hf Hf O O O O O O Hf O Hf O O O Hf O Hf O Hf Hf Hf O O Hf O O O O O O Hf O O O O O O O O Hf O O O Hf Hf O O Hf Hf O O O O Ga O Ga O Ga O O Ga Ga Ga O Nd O Nd O O O O", "tags": "01110010100100101010101110010100001011001011010001100111001001001101110112221122112222222111111122212222122211122111112121111222112112212122211111111111111111111111", "positions_angstrom": [[5.513, 0.102, 5.652], [9.601, 0.66, 9.906], [10.484, 6.668, 12.248], [6.061, 6.963, 10.537], [1.048, 9.253, 6.415], [4.401, 6.578, 8.54], [4.346, 3.308, 9.703], [0.268, 1.223, 5.61], [5.345, 0.768, 12.69], [9.171, 1.807, 7.596], [7.974, 6.078, 5.482], [4.078, 1.566, 13.302], [6.774, 4.021, 6.461], [9.333, 6.546, 8.224], [7.903, 0.836, 11.984], [2.059, 8.61, 8.729], [9.266, 8.973, 11.34], [5.366, 3.629, 8.542], [9.356, 6.725, 9.843], [2.837, 3.448, 9.102], [5.096, 7.7, 9.476], [8.251, 4.642, 6.261], [4.566, 4.544, 10.757], [7.969, 6.897, 12.196], [0.311, 2.214, 17.697], [6.03, 10.327, 8.666], [4.247, 4.987, 6.498], [6.45, 0.228, 10.155], [10.263, 1.562, 8.749], [2.495, 8.57, 10.284], [8.074, 7.434, 7.669], [4.642, 2.486, 6.243], [9.298, 1.867, 5.976], [9.106, 3.44, 5.539], [0.033, 0.571, 12.318], [2.879, 0.58, 6.15], [6.294, 1.296, 11.413], [1.494, 6.023, 11.97], [4.71, 0.629, 8.125], [7.489, 8.835, 5.555], [2.655, 0.868, 13.018], [4.408, 0.924, 6.535], [2.123, 7.205, 11.043], [1.571, 0.71, 11.822], [7.22, 0.104, 7.612], [5.378, 3.977, 12.013], [5.75, 8.758, 8.428], [9.016, 5.047, 7.65], [2.831, 7.26, 6.594], [1.782, 2.1, 11.047], [1.895, 9.886, 10.98], [1.318, 0.357, 6.531], [1.547, 7.996, 7.321], [1.53, 3.391, 10.106], [8.245, 6.035, 14.969], [1.318, 4.722, 10.978], [7.268, 7.373, 6.236], [4.265, 6.544, 6.918], [4.089, 1.78, 14.887], [5.257, 3.793, 6.93], [1.049, 0.831, 8.068], [6.351, 6.806, 12.122], [5.643, 7.14, 6.276], [7.098, 10.354, 6.0], [4.85, 2.048, 10.588], [4.1, 8.631, 10.344], [0.276, 7.023, 7.604], [9.247, 0.114, 11.397], [5.955, 5.307, 12.751], [0.197, 3.036, 9.279], [8.124, 0.929, 5.338], [9.29, 7.34, 11.354], [2.342, 1.96, 19.222], [0.437, 1.881, 23.053], [0.438, 7.136, 23.051], [5.69, 3.034, 23.475], [0.572, 10.014, 17.944], [5.717, 3.451, 18.161], [9.192, 8.286, 23.476], [9.189, 9.721, 21.947], [0.471, 0.88, 19.356], [9.193, 10.015, 19.806], [2.183, 8.283, 23.477], [7.437, 7.137, 23.056], [7.437, 0.632, 21.467], [3.937, 0.632, 21.464], [2.188, 4.47, 21.954], [5.688, 8.285, 23.484], [9.188, 5.843, 23.425], [5.617, 4.736, 19.767], [7.326, 5.049, 17.781], [5.528, 7.223, 19.427], [5.378, 8.443, 17.741], [2.13, 8.654, 18.353], [7.508, 0.9, 19.294], [9.07, 4.812, 19.776], [7.441, 3.358, 21.66], [3.938, 5.883, 21.469], [0.441, 5.874, 21.472], [8.065, 10.415, 17.534], [0.439, 3.349, 21.662], [3.937, 7.134, 23.056], [5.685, 0.594, 23.421], [2.187, 9.719, 21.946], [4.614, 1.811, 17.487], [0.438, 8.598, 21.653], [2.191, 5.841, 23.426], [5.689, 4.474, 21.95], [5.697, 7.118, 15.963], [4.095, 0.774, 19.315], [9.193, 7.315, 19.631], [5.687, 9.722, 21.952], [9.192, 4.472, 21.953], [7.408, 6.343, 19.393], [7.441, 7.823, 17.877], [7.427, 2.453, 17.89], [2.033, 3.53, 18.015], [5.84, 9.984, 19.513], [2.186, 3.031, 23.482], [5.955, 4.079, 15.644], [3.938, 3.357, 21.665], [7.662, 9.101, 14.47], [2.202, 4.688, 19.776], [3.853, 6.01, 19.32], [0.495, 7.487, 17.869], [9.187, 0.591, 23.42], [3.939, 8.605, 21.667], [0.437, 0.624, 21.468], [3.844, 4.514, 17.697], [9.246, 2.06, 19.595], [7.437, 5.884, 21.472], [0.419, 4.74, 17.97], [9.309, 8.767, 18.113], [9.188, 3.033, 23.48], [5.686, 5.843, 23.424], [5.696, 2.067, 19.697], [7.438, 1.888, 23.049], [0.395, 6.153, 19.402], [7.437, 8.605, 21.665], [2.186, 0.589, 23.418], [3.937, 1.884, 23.05], [9.137, 3.552, 18.138], [2.191, 10.01, 19.893], [2.186, 7.236, 19.787], [2.299, 5.606, 13.3], [9.242, 3.652, 16.051], [8.413, 10.505, 15.653], [5.534, 7.851, 13.015], [5.251, 0.936, 15.991], [5.238, 9.604, 15.908], [5.927, 8.477, 14.641], [3.645, 7.309, 17.706], [9.6, 1.283, 14.935], [6.827, 5.669, 16.057], [0.168, 2.458, 15.824], [8.752, 7.713, 14.994], [4.238, 3.22, 12.959], [3.556, 4.46, 14.907], [6.935, 1.207, 15.317], [7.808, 2.985, 14.394], [1.829, 3.331, 15.882], [9.619, 8.886, 16.012], [3.797, 9.813, 17.951], [6.66, 2.942, 11.964]]}, "notes_on_the_results": {"known_limit": "Where our DFT code holds a lanthanide's 4f shell in the core, it uses pslibrary's PAW files with an added f projector. That projector was set by agreement with VASP, so a repeat in VASP isn't wholly independent. "}, "run_times": ["melt and quench of 2 cells with the learned potential PET-MAD, 64 runs (164 atoms): 2,640 to 5,559 s each on 4 vCPUs (AMD EPYC, Intel Xeon).", "r²SCAN relaxation in our DFT code, 128 runs (164 atoms): 117 to 1,167 s each on 16 vCPUs (AMD EPYC, Intel Xeon).", "HSE06 single point in our DFT code, 4 runs (164 atoms): 481 to 775 s each on 16 vCPUs (AMD EPYC, Intel Xeon)."]}